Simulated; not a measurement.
{"formula": "LiPmS2", "space_group": "R-3m", "property": "orbital make-up of the electronic states", "method": {"name": "r²SCAN, with Löwdin's projections of the states", "program": "our DFT code", "known_error": "In our tests on 61 crystals, our DFT code and VASP agreed within 0.05 eV on a centre and 1 point on a share nine times in ten, but another choice of orbitals often changes a share by 10 to 60% of itself, and typically moves a centre by 0.1 eV, or by 0.3 for an early metal's d and 0.7 for a metal's p."}, "notes": ["Our DFT code projects the states on free atoms' orbitals, made orthogonal by Löwdin's method, and our own script averages over energy, so counts and shares are approximate.", "A shell's centre is the mean energy of the middle 80% of its filled states, over all its element's atoms, and its marks are the means around their 10% and 90% points. Its count includes its share of the bonds, so a formally empty shell has one too.", "Energies are from the valence-band top, and states are counted down to −17 eV. A shell may have gaps between its marks, so its centre is a mean and needn't be a level. Weight in a distant band can pull a mark far out, and the centre too.", "The shares of the highest filled and the lowest empty state are means over any states that are degenerate with them. Those within 0.3 eV can differ, since a flatter band nearby can outweigh that state.", "The rest of the states lies in shells that aren't named, such as most elements' outer s, or in no orbital, as between the atoms. Most metals' empty p shells aren't projected on, so their neighbours' counts and shares take in part of that weight.", "The d shell of Pm is wide enough to take in part of the neighbours' states, so its weight in the filled states can be too high.", "The remaining notes are on the crystal's structure and ground state.", "Pm is calculated as trivalent, with its 4f electrons held in the core, so their moment and levels are left out. Its PAW file is pslibrary's, regenerated with an added f projector that was set by agreement with VASP.", "The gap in r²SCAN is usually too narrow, but the 4f levels that are left out, above all Pr's and Tb's, can really lie inside a wide gap, and make the real one narrower still."], "caution": "The crystal's structure or ground state is in some doubt; see the notes after the results.", "values": {"filled_shells": {"Pm 5d": {"electrons_per_atom": 1.8, "centre_eV": null, "lower_mark_eV": null, "upper_mark_eV": -1.1}, "S 3p": {"electrons_per_atom": 4.9, "centre_eV": -1.67, "lower_mark_eV": -2.8, "upper_mark_eV": -0.6}}, "shares_within_0.3_eV_of_the_valence_band_top_percent": {"S 3p": 96, "Pm 5d": 1, "the rest": 2}, "shares_within_0.3_eV_of_the_conduction_band_bottom_percent": {"Pm 5d": 81, "S 3p": 11, "the rest": 8}, "shares_of_the_highest_filled_state_percent": {"S 3p": 97, "the rest": 3}, "shares_of_the_lowest_empty_state_percent": {"Pm 5d": 83, "S 3p": 9, "the rest": 8}}, "structure": {"cell": {"a": 4.027, "c": 18.642}, "sites": [["Li", "3a", 0, 0, 0], ["Pm", "3b", 0, 0, 0.5], ["S", "6c", 0, 0, 0.2516]], "relaxed_in": "r²SCAN", "starting_structure": "a calculated one from the Alexandria database"}, "ground_state": {"method": "r²SCAN", "program": "our DFT code", "energy_above_hull_meV_per_atom": 4, "magnetic_order_without_4f_moments": "none"}, "notes_on_the_results": {"notes": ["Part of Pm 5d lies far down, among the s bands, which pull its lower mark down to −10.9 eV, and can pull its centre too, which comes out at −2.93 eV, so neither is given as a value.", "The remaining notes are on the crystal's structure and ground state.", "Learned potentials relaxed some other structures of this formula and put them higher, and DFT didn't calculate them, so one may still be lower."]}, "run_times": {"this_property": ["Our DFT code, r²SCAN single point with density of states (4 atoms, 8×8×8 k-mesh, 16×16×16 k-mesh for the density of states): 20 s on 4 vCPUs (Intel Xeon)."]}}